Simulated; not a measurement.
{"formula": "AsSF", "space_group": "P2_1/m", "property": "large polarons", "method": {"name": "r²SCAN+rVV10, by Fröhlich's model and Feynman's solution of it, from the band masses, the Born charges and the vibrations at Γ, with the response to a field in r²SCAN", "program": "dft", "known_error": "In our tests on six simple semiconductors and halides, the electrons' coupling lay within 20% of the value that follows from measurements in five (listed by Devreese, arXiv:cond-mat/0004497) and was half of it in CuCl (whose measured phonon we took from memory), and holes, edges of d or f bands and compounds of Pb, Bi or Po weren't tested."}, "notes": ["Spin–orbit coupling is left out. Where an edge is made of the levels of As, other than s levels, it can change that carrier's mass severalfold, and the other values change with the mass.", "Masses are in electron masses, at the polar phonons' energy from each band edge, and α is the Fröhlich coupling. The model leaves out short-range forces, which can trap a carrier whatever its α.", "Here k is in the reciprocal vectors of the cell that is given.", "The remaining notes are on the crystal's structure and ground state.", "The gap in r²SCAN+rVV10 is typically 20 to 30% too narrow, by our tests."], "caution": "Some of these results are doubtful; see the notes after them.", "structure": {"cell": {"a": 4.668, "b": 3.266, "c": 8.117, "beta": 92.7}, "sites": [["As", "2e", 0.2366, 0.25, 0.1702], ["S", "2e", 0.764, 0.25, 0.6393], ["F", "2e", 0.6166, 0.25, 0.1407]], "relaxed_in": "r²SCAN+rVV10", "starting_structure": "a calculated one from the Alexandria database"}, "values": {"electron_frohlich_coupling": null, "electron_polaron_binding_meV": null, "electron_polaron_mass_m_e": null, "hole_frohlich_coupling": 1.66, "hole_polaron_binding_meV": 68, "hole_polaron_mass_m_e": 1.9, "mean_longitudinal_polar_phonon_meV": 37}, "ground_state": {"method": "r²SCAN+rVV10", "program": "dft", "energy_above_hull_meV_per_atom": 54, "magnetic_order": "none"}, "notes_on_the_results": {"notes": ["ε∞ is 4.50 and ε₀ is 6.47, and 1/ε∞ − 1/ε₀, as a mean over directions, is 0.0671. The longitudinal polar modes that screen most lie between 10 and 72 meV. One mean stands for them only roughly.", "Electrons, at a point near k = (0.47, 0, 0.11): the conductivity mass is 0.42, and α uses ⟨√m⟩² = 0.59. Summed over the polar modes, α is 1.09, and with a mean phonon of 37 meV the length √(ħ/2mω) is 13.3 Å. The polaron is bound by 40.7 meV, and its mass is 0.53. With the band's anisotropy, the coupling is taken to add to the polaron's mass as α = 1.37 would in a round band. By direction and band, the masses run from about 0.19 to 2.9 or more, so one mass stands for them only roughly. None of these numbers for the electrons counts as a value, since in r²SCAN+rVV10 another valley at a point near k = (0.5, 0.35, −0.5), or a flat stretch of the band, lies within 0.05 eV of their edge, and the model leaves that out.", "Holes, at a point near k = (0.25, 0, −0.24): the conductivity mass is 1.2, and α uses ⟨√m⟩² = 1.6. Summed over the polar modes, α is 1.66, and with a mean phonon of 40 meV the length √(ħ/2mω) is 7.8 Å. The polaron is bound by 67.9 meV, and its mass is 1.9. With the band's anisotropy, the coupling is taken to add to the polaron's mass as α = 2.27 would in a round band. By direction and band, the masses run from about 0.55 to 5.9 or more, so one mass stands for them only roughly.", "The remaining notes are on the crystal's structure and ground state.", "The crystal's relaxation began in space group P-1 with 6 atoms in the primitive cell, and ended within 0.03 Å of the higher symmetry of space group P2_1/m.", "Started from a learned potential's guess instead, DFT relaxes the crystal into another form, with space group C2/m and 20.57 Å³ per atom, which is 5 meV per atom lower."]}, "run_times": {"this_property": ["r²SCAN+rVV10 finite-difference Γ-point phonons with their ground state (6 atoms, 120 k-points): 32 s on 16 vCPUs (AMD EPYC).", "r²SCAN DFPT permittivity and Born charges with their ground state (6 atoms, 120 k-points, further k-points of its own for the field's response): 18 s on 16 vCPUs (AMD EPYC).", "r²SCAN+rVV10 single point with band energies, 2 runs (6 atoms, 80 k-points, bands at 393 k-points): 4 to 5 s each on 16 vCPUs (AMD EPYC).", "r²SCAN+rVV10 single point with band energies, 5 runs (6 atoms, 80 k-points): from 7 s (bands at 1 k-point) to 10 s (bands at 15 k-points) on 4 vCPUs (Intel Xeon), summing to 40 s.", "Together these used 18 vCPU-minutes."]}}